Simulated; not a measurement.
{"film": "amorphous In–Ga–Zn oxide (In:Ga:Zn = 1:4:1)", "defect": "two H in an oxygen vacancy", "method": "Plane-wave PAW DFT in VASP 6.6.1, with the potentials In_d, Ga_d_GW, Zn, O and H, at 450 eV, in a periodic amorphous cell of about 72 metal atoms, made self-consistent at the one k-point (¼, ¼, ¼). Each run begins with a rough one in PBEsol, which in a charged cell gives a BRMIX warning, as it starts from neutral atoms. Every run is a single point at a structure that r²SCAN relaxed in our DFT code, in a cell that a learned potential had quenched. A defect's structure is a minimum from a search about one site. It needn't be the lowest there, nor its charge the stable one. The cell has one defect for about 100 O, and a uniform background cancels any charge. Its O are matched to the perfect film's by the least movement, which also names any vacant site, and a distance from the defect is from the nearest of that site and its H. r²SCAN and LAK are meta-GGAs, and HSE06 is a screened hybrid. A quadrupole coupling, as NMR sees it, is C_Q = eQV_zz/h, where V_zz is the largest principal value in size of the electric field gradient at the nucleus, with the atoms at rest and no spin. η is that tensor's asymmetry, from 0 to 1, and near 1 the sign of C_Q means little. Q is 2.85783 for ²H, −25.58 for ¹⁷O, 772 for ¹¹⁵In, 107 for ⁷¹Ga and 122 for ⁶⁷Zn, in mb (Pyykkö, Mol. Phys. 116, 1328, 2018), the last good to 8%. The cores are frozen, so their polarisation is left out. The atoms described are any H, any hydroxyl's O, the nearest metal to any H on metal and, where electrons are trapped, the nearby metal or pair of metals whose spheres gain most s electrons in r²SCAN. Beside an H, those must also match the metals that hold the electrons in our DFT code. If that leaves no O or no metal, the most changed one is added, which is that within 4 Å whose 1s level the defect moves most, up or down. In, Ga and Zn count as bonded to O within 2.65, 2.35 and 2.5 Å, and to H within 2.45, 2.2 and 2.25, and H to O within 1.3.", "film's_making": "The film is modelled by 8 cubic, periodic and stoichiometric cells of 174 atoms, with no surface and no hydrogen of their own. A learned potential cooled each from a melt, at 10 K/ps from 1,900 to 700 K, at no pressure. r²SCAN relaxed the cells to zero pressure, though a cube keeps a shear stress of about 1 GPa, and aged them: it put a vacancy (neutral, and +2) or a proton at each O, or a hydride beside each metal atom, relaxed, undid that and relaxed again, and kept any form that was over 0.04 eV lower with no O–O or metal–metal bond. A wider search can still find lower ones. A sputtered or ALD film isn't made so, and its structure may differ.", "known_errors": "Against PySCF's r²SCAN with all electrons in 11 small molecules, the gradients at In, Ga and Zn were on average 10 to 12% too small with the usual potentials, and 2 to 4% with semicore ones, which free the next s and p shells. With either they were about 4% too small at O, and 3% too large at H. In four cells of amorphous InGaZnO₄, semicore potentials raised In's by 10%, Ga's by 9% and Zn's by 4%. No value here is corrected for that. In five defects' cells with the usual potentials, a cutoff of 600 eV or four k-points moved an element's in r²SCAN by under 1% on average. No larger cell was tried, and no second code has repeated a film.", "lab_check": "Against seven measured couplings of Zn, Ga and O in crystalline oxides and hydroxides, r²SCAN's median miss was 20%, which misses our bar of 15%, LAK's 20% and HSE06's 18%. r²SCAN's were 20 to 26% too small at three Ga, 43% at the one Zn, and up to 17% too large at three O. With semicore potentials, which we tried afterwards, its median miss was 18%. We found none at In or H, or in a film.", "series": "Quadrupole couplings: pairs of H in oxygen vacancies in amorphous In–Ga–Zn oxide (In:Ga:Zn = 1:4:1)", "cell": {"name": "cell 7, site 161", "atoms_with_no_defect": "In12 Ga48 Zn12 O102", "side_Å": 12.89, "film's_density_g/cm³": 5.53}, "charge": "0", "hydrogen_is": "two H on metals", "metals_about_the_vacant_site_in_the_perfect_film": "InGaZn2", "atoms_within_4_Å_of_the_defect_or_described_below,_by_their_numbers_in_this_cell,_xyz_in_Å": "the vacant site: -0.34 -1.74 2.39; H 173: 0.00 0.00 0.00; H 174: -0.18 -1.21 2.08; Zn 71: -1.78 -0.77 1.64; Zn 62: 0.37 0.01 3.17; In 3: -0.40 -1.21 -1.32; Ga 53: 0.11 1.76 0.54; O 152: 0.53 -3.36 3.41; In 10: 1.02 -3.12 1.40; Ga 35: -1.22 -3.22 3.94; O 110: 1.90 1.33 0.06; O 102: -2.54 -1.90 3.16; O 120: -1.37 2.07 -0.51; O 94: -1.93 -1.80 -0.03; O 141: -0.57 1.47 2.27; Ga 20: 2.72 0.05 1.11; O 85: 2.65 -1.75 1.36; O 139: 1.06 -2.71 -0.69; O 124: 0.38 -0.43 5.00; O 101: 2.24 0.56 2.85; O 106: -1.84 -0.05 -2.49; O 80: 0.80 -0.58 -2.98; O 119: -2.24 -4.32 2.61; In 6: -3.06 0.79 -0.95; O 90: -3.14 0.46 1.08; O 162: -0.32 -4.52 0.48; O 136: -1.80 -2.21 5.53; Ga 23: -3.67 -3.18 2.33; O 99: 0.79 3.57 0.43; O 81: 3.35 -1.09 -1.28; O 93: 2.80 -2.05 4.43; Zn 65: 2.66 0.09 -2.70; In 2: -0.51 1.12 -3.62; Ga 33: -3.38 -1.08 4.69; Ga 50: 2.55 -3.85 3.93", "about_this_form": ["The film doesn't go back once this defect is undone, so its changes include a lasting rearrangement."], "nuclei": [{"nucleus": "²H of atom 173", "is": "an H on metal", "neighbours_(and_how_many_O_each_metal_has)": "In at 1.83 Å (5 O), Ga at 1.84 Å (4 O); nearest O at 2.32 and 2.53 Å", "C_Q_MHz": {"r²SCAN": 0.068, "LAK": 0.07, "HSE06": 0.07}, "η": {"r²SCAN": 0.09, "LAK": 0.09, "HSE06": 0.09}}, {"nucleus": "²H of atom 174", "is": "an H on metal", "neighbours_(and_how_many_O_each_metal_has)": "Zn at 1.72 Å (3 O), Zn at 1.73 Å (3 O), In at 2.36 Å (5 O); nearest O at 2.63 and 2.69 Å", "C_Q_MHz": {"r²SCAN": -0.04, "LAK": -0.041, "HSE06": -0.042}, "η": {"r²SCAN": 0.54, "LAK": 0.53, "HSE06": 0.53}}, {"nucleus": "¹⁷O of atom 102", "is": "the most changed O within 4 Å", "neighbours_(and_how_many_O_each_metal_has)": "Ga at 1.91 Å (4 O), Ga at 1.92 Å (5 O), Ga at 2.02 Å (5 O), Zn at 2.04 Å (3 O)", "from_the_defect_Å": 2.34, "in_the_perfect_film": "Ga at 1.85 Å (5 O), Ga at 1.86 Å (4 O), Zn at 2.05 Å (5 O), Ga at 2.07 Å (6 O)", "moved_from_there_Å": 0.3, "in_the_perfect_film_in_r²SCAN": {"C_Q_MHz": -2.31, "η": 0.72}, "C_Q_MHz": {"r²SCAN": 1.15, "LAK": 1.09, "HSE06": 1.2}, "η": {"r²SCAN": 0.41, "LAK": 0.38, "HSE06": 0.4}}, {"nucleus": "¹¹⁵In of atom 3", "is": "the nearest metal to an H on metal", "neighbours": "O at 2.09, 2.15, 2.19, 2.19 and 2.30 Å; H at 1.83 Å; nearest metal Ga at 3.00 Å", "from_the_defect_Å": 1.83, "in_the_perfect_film": "O at 2.06, 2.12, 2.14, 2.20, 2.23 and 2.45 Å; nearest metal Ga at 3.04 Å", "moved_from_there_Å": 0.18, "in_the_perfect_film_in_r²SCAN": {"C_Q_MHz": 250, "η": 0.84}, "C_Q_MHz": {"r²SCAN": -131, "LAK": -131, "HSE06": -140}, "η": {"r²SCAN": 0.53, "LAK": 0.53, "HSE06": 0.5}}, {"nucleus": "⁶⁷Zn of atom 71", "is": "the nearest metal to an H on metal", "neighbours": "O at 1.91, 1.96 and 2.04 Å; H at 1.72 Å; nearest metal Zn at 2.76 Å", "from_the_defect_Å": 1.72, "in_the_perfect_film": "O at 1.91, 1.98, 1.98, 2.05 and 2.50 Å; nearest metal Zn at 2.86 Å", "moved_from_there_Å": 0.23, "in_the_perfect_film_in_r²SCAN": {"C_Q_MHz": -29.1, "η": 0.83}, "C_Q_MHz": {"r²SCAN": -20.8, "LAK": -21.2, "HSE06": -21.5}, "η": {"r²SCAN": 0.8, "LAK": 0.8, "HSE06": 0.8}}], "other_atoms_within_4_Å": {"columns": "the atom (and its neighbours), its distance from the defect in Å, C_Q in MHz in the perfect film in r²SCAN, the same here in r²SCAN, LAK and HSE06, and η here in r²SCAN", "rows": ["Zn 62 (3 O and 1 H, was 4 O) 1.73 14.8 -18.7 -19.0 -19.4 0.74", "Ga 53 (4 O and 1 H, was 4 O) 1.84 -4.3 -13.6 -13.6 -14.2 0.54", "O 152 (InGa2, was InGa3) 2.10 2.48 5.65 5.34 5.83 0.58", "In 10 (5 O and 1 H, was 6 O) 2.17 117 337 334 357 0.31", "Ga 35 (5 O, was 6 O) 2.31 -9.3 -9.1 -9.2 -9.5 0.85", "O 110 (Ga3, was InGa2) 2.32 5.33 3.97 3.71 4.13 0.45", "O 120 (InGa2) 2.53 4.73 4.81 4.52 5.00 0.19", "O 94 (InGaZn) 2.64 3.92 4.00 3.69 4.15 0.33", "O 141 (Ga2Zn, was Ga2Zn2) 2.71 4.45 5.05 4.77 5.24 0.59", "Ga 20 (4 O) 2.94 12.1 -19.2 -19.3 -19.8 0.93", "O 85 (InGaZn) 2.97 4.71 5.34 5.06 5.46 0.39", "O 139 (In2Ga2) 2.99 -2.86 -2.74 -2.68 -2.80 0.81", "O 124 (GaZn2, was Ga2Zn2) 3.01 -1.56 -2.29 -2.14 -2.40 0.23", "O 101 (Ga2Zn) 3.09 3.49 3.77 3.48 3.92 0.67", "O 106 (In3Ga) 3.10 2.40 1.96 1.85 2.06 0.31", "O 80 (In2GaZn) 3.14 -2.32 -2.49 -2.49 -2.49 0.34", "O 119 (Ga3) 3.21 4.97 4.04 3.81 4.18 0.40", "In 6 (5 O) 3.30 -137 -143 -142 -152 0.63", "O 90 (InGaZn) 3.35 5.57 5.81 5.39 6.00 0.25", "O 162 (InGa2) 3.37 4.95 5.41 4.99 5.66 0.24", "O 136 (Ga3Zn) 3.49 -3.04 -2.91 -2.82 -3.04 0.49", "Ga 23 (4 O) 3.63 20.7 24.5 24.5 25.6 0.54", "O 99 (Ga3) 3.68 5.09 3.49 3.22 3.66 0.07", "O 81 (Ga2Zn) 3.75 4.06 4.83 4.59 4.94 0.21", "O 93 (Ga3) 3.76 6.08 6.06 5.85 6.15 0.60", "Zn 65 (4 O) 3.79 17.0 15.1 15.3 15.4 0.67", "In 2 (5 O) 3.82 138 118 116 124 0.65", "Ga 33 (5 O) 3.87 21.5 14.3 14.5 14.8 0.78", "Ga 50 (5 O) 3.89 -14.3 -15.6 -15.8 -16.1 0.43"]}, "run_times": ["r²SCAN ground state, with core levels and field gradients, in VASP, 2 runs (174 to 175 atoms): 716 to 881 s each on 16 vCPUs (AMD EPYC, Intel Xeon).", "LAK ground state, with core levels and field gradients, in VASP (175 atoms): 701 s on 16 vCPUs (AMD EPYC).", "HSE06 ground state, with core levels and field gradients, in VASP (175 atoms): 3,083 s on 16 vCPUs (Intel Xeon)."]}